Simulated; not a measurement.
{"formula": "CoSi", "space_group": "P2_13", "property": "relaxed structure and ground state", "method": {"name": "revPBE+D3", "program": "dft", "in_general": "The crystal is relaxed with density functional theory in a plane-wave PAW code, using revPBE+D3, with spin. That is revPBE, a GGA functional, with the D3(BJ) correction for dispersion forces. DFT starts from a learned potential's guess (PET-MAD or PET-OMat) where that lies near the starting structure, and from the starting structure too where the guess goes far. A few collinear magnetic orders are tried wherever a moment survives, and the relaxation keeps the starting symmetry unless such an order lowers it. All this is at 0 K, for perfectly ordered crystals, without zero-point energy, spin–orbit coupling or a Hubbard U."}, "values": {"volume_Å3_per_atom": 10.32, "density_g_per_cm3": 7.0, "formation_energy_eV_per_atom": -0.83, "band_gap_eV": 0.0, "magnetic_order": "none"}, "structure": {"cell": {"a": 4.354}, "sites": [["Co", "4a", 0.1032, 0.1032, 0.1032], ["Si", "4a", 0.406, 0.406, 0.406]], "relaxed_in": "revPBE+D3", "starting_structure": "a measured one from the Crystallography Open Database", "before_relaxation": {"space_group": "P2_13", "cell": {"a": 4.438}, "sites": [["Co", "4a", 0.11, 0.11, 0.11], ["Si", "4a", 0.407, 0.407, 0.407]]}}, "measured": ["Measured at an unlisted temperature: a = 4.438 Å (Boren, Arkiv foer Kemi, Mineralogi och Geologi, A 11, 1, 1933; COD 1010036). Cells that old were often given in kX units, and so may be 0.2% too short. The relaxed volume is 5.6% smaller. In the measured cell, the relaxed fractional coordinates put every atom within 0.06 Å of its measured place."], "notes_on_the_results": {"notes": ["Relaxed CoSi: space group P2_13, 8 atoms in the primitive cell, 10.32 Å³ per atom, 7.00 g/cm³", "Neighbours: Co has 7 Si (1 at 2.28, 3 at 2.30 and 3 at 2.38 Å) and 6 Co at 2.68 Å. Si has 7 Co (1 at 2.28, 3 at 2.30 and 3 at 2.38 Å) and 6 Si at 2.69 Å.", "Formation energy: −0.830 eV per atom, from ferromagnetic hcp Co (space group P6_3/mmc) and Si (space group Fd-3m).", "Magnetism: no moments. No lower state came from starting with parallel or opposed spins.", "Band gap (revPBE+D3): none, as the valence and conduction bands overlap, by at least 0.22 eV. The density of states at the Fermi level, averaged over about 0.1 eV, is 0.15 per eV per atom."]}, "run_times": {"this_calculation": ["The learned potential PET-OMat, first guess at the structure, which DFT may not use (8 atoms): 12 s on 4 vCPUs (AMD EPYC).", "revPBE+D3 single point, 7 runs: from 3 s (8 atoms, 432 k-points, light settings) to 12 s (16 atoms, 6×6×6 k-mesh, spin-polarised, light settings) on 4 vCPUs (AMD EPYC), summing to 45 s.", "revPBE+D3 single point, 3 runs (16 atoms, 216 k-points, spin-polarised, light settings): 7 to 9 s each on 16 vCPUs (AMD EPYC), summing to 23 s.", "revPBE+D3 relaxation (8 atoms, 432 k-points, 6 steps): 6 s on 4 vCPUs (AMD EPYC).", "revPBE+D3 single point with band energies, 3 runs (8 atoms, 9×9×9 k-mesh): from 4 s (bands at 9 k-points) to 13 s (bands at 508 k-points) on 4 vCPUs (AMD EPYC), summing to 24 s.", "s-dftd3, D3 dispersion energies at several volumes (8 atoms): 1 s on 4 vCPUs (AMD EPYC).", "Together these used 12 vCPU-minutes."]}}